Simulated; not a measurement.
{"formula": "CoNi2Cu", "space_group": "R3m", "property": "magnetic moments under pressure", "method": {"name": "r²SCAN, from cells of slightly less and more volume with the shape and atoms relaxed, at 0 K", "program": "dft", "known_error": "In our tests of r²SCAN on three strongly magnetic metals, the net moment's fall with pressure was within 12% of the measured one in two of them, but three times too small in YFe₂, and in 29 crystals whose d ln m/d ln V was 1 or more, another meta-GGA found no magnetic order in half, and typically differed by a factor of two in the rest."}, "notes": ["The remaining notes are on the crystal's structure and ground state.", "r²SCAN puts the magnetic metals Cr, Fe and Co too low in energy beside many of their compounds, so one that has been made can seem unstable, most of all where that element is among its competing phases.", "r²SCAN can give a metal moments that are too large, or that the real one lacks, and can choose the wrong order."], "caution": "The crystal's structure or ground state is in some doubt; see the notes after the results.", "values": {"log_moment_slope_with_log_volume": 0.6, "hydrostatic_bulk_modulus_GPa": 203}, "structure": {"cell": {"a": 2.468, "c": 24.548}, "sites": [["Co", "3a", 0, 0, 0], ["Ni", "3a", 0, 0, 0.4149], ["Ni", "3a", 0, 0, 0.585], ["Cu", "3a", 0, 0, 0.1668]], "relaxed_in": "r²SCAN", "starting_structure": "a calculated one from the Alexandria database"}, "ground_state": {"method": "r²SCAN", "program": "dft", "energy_above_hull_meV_per_atom": 45, "magnetic_order": "ferromagnetic", "kind_of_order_is_decided_in_this_method": false}, "notes_on_the_results": {"notes": ["With 2% less and more volume (steps of 0.02 in ln V), and the shape and atoms relaxed, in the same magnetic order, the pressure changes by +4.25 and −3.85 GPa, which is a bulk modulus of 203 GPa. Each 1% of volume changes a by 0.31% and c by 0.37%.", "The integral of the spin density's size, which is 0.96 μB per atom, changes by −1.23% when squeezed and by +1.17% when stretched, so d ln m/d ln V is 0.60. The net moment changes by −0.034 and +0.031 μB per formula unit.", "The remaining notes are on the crystal's structure and ground state.", "Another structure of this formula, one from Alexandria in space group R-3m, lies 7 meV per atom below the crystal.", "The magnetic order is undecided, since the lowest states are too close to rank with confidence."]}, "run_times": {"this_property": ["r²SCAN relaxation in a fixed cell, 5 runs (4 atoms, 5,488 k-points, spin-polarised): from 17 s to 59 s (both of those: 3 steps) on 16 vCPUs, summing to 2.9 min."]}}